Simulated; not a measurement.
{"series": "Guests put into the same voids of amorphous Ti₃₇Al₂₇C₃₆, in which only the guest changes", "guest": "Ag", "host": "amorphous Ti₃₇Al₂₇C₃₆", "what": "One extra Ag atom, put in turn into each cell's roomiest void and the roomiest that lies 4.5 Å or more from that, and the lowest way that was found out of the place in which it comes to rest. That can be the site of a host atom, which it has pushed away. These are single hops, often uphill or with neighbours moving too, and not a path across the film.", "method": "Plane-wave PAW DFT in our DFT code, in neutral cells at the host's own lattice, with a Gaussian smearing of 0.1 eV and no vibrational terms. r²SCAN relaxed the atoms to about 0.025 eV/Å, and ran climbing-image elastic bands to 0.06, at the one k-point (¼, ¼, ¼) and without the program's default test that a top has only one unstable direction. Its energies are single points with a search for lower electronic states, on a shifted 2×2×2 mesh, with a smooth cutoff centred on 510 eV, and are extrapolated to no smearing. PBEsol and RPBE have the same structures, scaled to the host's volume in that functional, with no relaxation or search of their own, so a very low barrier can come out negative. They start from r²SCAN's state, or for a foreign guest from V to Ni afresh, with a moment on it.", "search": "The learned potential PET-MAD-S 1.6 let the guest fall, up to six times, to any lower state that it found within 2 Å or behind a barrier under 0.3 eV. It then pulled it in up to 16 directions until it rested in a well 2 Å or more away, and relaxed up to six of those paths. r²SCAN ran up to four of the lowest. From r²SCAN's start, another learned potential then made bands to up to 32 points around the guest, and r²SCAN ran up to three of the lowest. Where r²SCAN met a lower start, both searches proposed again from there, for up to six rounds in all. r²SCAN's lowest band from the last start that moves the guest 1.8 Å or more is given, with any that ends in a well preferred.", "definitions": "The solution energy is the cell's with the guest, less the host's and that of an atom of the guest's element. Where the host relaxed to a lower state once the guest was taken out, that state is the reference (host_settled_by_eV). The barrier is the path's top over its start, and the top over the element is the sum of those two. Any settling of the glass along the path counts in its top and end. Where the guest's resting place includes the chief moves of a still lower state, which the same cell reached once a guest was taken out in another run, that one is the reference (host_settled_in_another_run_by_eV). An element's reference is its crystal, relaxed in each functional: face-centred cubic Ag. A rate is (kT/h) exp(−barrier/kT), with that prefactor assumed, for a guest that is already at the start. It ignores the hop back, and so is no rate of diffusion. Neighbours lie within 0.45 Å of the sum of the two covalent radii. Charges and volumes are Bader's, and are null where the program warned of unstable basins at or beside the guest, and for Be, whose charges proved erratic. Moments are Hirshfeld's, and in a host that is otherwise no magnet a small one on the cell alone may be an artefact. atoms_near lists those within 3.6 Å of the guest, by their x, y and z from it in Å. band is at the one k-point, and gives each image's distance of the guest from its start in Å, and its energy in eV. Of the other bands, an unfinished one was usually stopped as too high, so its top is no saddle, and one to no well ends under 0.05 eV below its top. band's_warnings are the program's own codes. estimated_change_at_a_relaxed_volume_eV comes from the pressures and the bulk modulus, and isn't included in any value.", "lab_check": "This missed its check. It rests on three loose measurements of Cu's activation energy, with a mark of 25% on average. The last probably includes the energy of solution, and our mean top over the element is 58% under it. We found no value that we could use for amorphous Ta–N, Ta–Si–N, Ti–Si–N, W–N or a carbide. In 32 scored cases in metallic glasses the same barrier was on average 53% off, and too low in all. So these single hops' barriers and rates shouldn't be taken for those of long-range diffusion. No solution energy was checked.", "known_errors": "Sites differ, so in nitrides and carbides a case's mean solution energy has a standard error of about 0.24 eV (34% of its typical size), and its mean barrier one of 0.23 eV (18%). In other hosts those are 0.16 eV (26%) and 0.18 eV (16%). A missed path leaves a barrier too high, and a missed site leaves a solution energy too high and usually its barrier too low. A settling of the glass that no run exposed counts as binding, and leaves a solution energy too low. The later rounds of the search lowered the first round's top by over 0.1 eV in 161 of 791 voids. In 5% of hops the motion across the top is chiefly the host's, so the barrier of the guest's own step may differ. In 15 cases, a search twice as hard from another seed moved 90 solution energies by a mean of 0.24 eV (31% of their mean size): 22 down and 14 up by over 0.1 eV, and at worst by 2.0. It moved 88 barriers by a mean of 0.29 eV (22% of their mean size): 22 down and 24 up by over 0.1 eV, and at worst by 2.5. It moved those 15 cases' mean barriers by a mean of 0.16 eV (12% of their mean size). Going from the one k-point to the mesh moved 1309 barriers of voids and vacancies by a mean of 0.05 eV (5% of their mean size), and a 3×3×3 mesh then moved 16 voids' barriers by a mean of 0.02 eV (1% of their mean size). VASP's r²SCAN, on the same structures, differed from 23 barriers by a mean of 0.005 eV (0.5% of their mean size). The test of a top's order left 13 voids' barriers unchanged, 12 of them in metallic glasses. Three more, in trial cells of nitrides, gave no comparison, as the repeat found a lower start. No larger cell was tried.", "the_host": {"cells": "3 periodic cells with no surface, chosen from four or five for a low energy and no strong Bragg peak, though so small a cell can be partly ordered or demixed. Learned potentials quenched them from the melt (NEP89, under 1 GPa, at about 8 and 10 K/ps; PET-MAD-S 1.6 at about 200 K/ps). The learned PET-MAD-S 1.6 annealed each briefly and kept whichever of 550 or more local disturbances, swaps of unlike atoms among them, lowered it, and r²SCAN relaxed it to about zero stress. Such a glass can still settle further, and a deposited film can be more porous, less pure or crystalline.", "atoms_in_a_cell": {"Al": 30, "C": 40, "Ti": 40}, "in_r²SCAN_without_spin": {"density_g_cm3": 3.9, "one_cell's_rough_bulk_modulus_GPa": 140, "states_at_the_Fermi_level_per_eV_and_atom": 0.38}}, "over_the_voids": {"solution_energy_eV": {"count": 6, "mean": {"r²SCAN": 0.89, "PBEsol": 0.6, "RPBE": 0.85}, "r²SCAN's_range": [0.21], "r²SCAN's_standard_error": 0.27, "methods'_agreement_beyond_0.05_eV": {"on_each_member's_sign": {"agree": 5, "disagree": 1}, "on_each_pair's_order": {"agree": 13, "disagree": 1, "too_close_to_tell": 1}}}, "barrier_eV": {"count": 6, "mean": {"r²SCAN": 0.82, "PBEsol": 0.85, "RPBE": 0.77}, "r²SCAN's_standard_error": 0.16, "methods'_agreement_beyond_0.05_eV": {"on_each_member's_sign": {"agree": 6, "disagree": 0}, "on_each_pair's_order": {"agree": 13, "disagree": 1, "too_close_to_tell": 1}}}, "top_over_the_element_eV": {"count": 6, "mean": {"r²SCAN": 1.71, "PBEsol": 1.45, "RPBE": 1.62}, "r²SCAN's_range": [0.9], "r²SCAN's_standard_error": 0.2, "methods'_agreement_beyond_0.05_eV": {"on_each_member's_sign": {"agree": 6, "disagree": 0}, "on_each_pair's_order": {"agree": 13, "disagree": 1, "too_close_to_tell": 1}}}}, "voids": [{"cell": 1, "took_the_site_of_a_host_atom": "Al", "doubts": ["Some of these results are doubtful; see the notes after them."], "solution_energy_eV": {"r²SCAN": 0.3, "RPBE": 0.29}, "barrier_eV": {"PBEsol": 1.58, "RPBE": 1.39}, "top_over_the_element_eV": {"PBEsol": 1.68, "RPBE": 1.67}, "end_over_start_eV": {"PBEsol": -0.01, "RPBE": 0.08}, "log10_of_the_hop's_rate_per_s": {"100 °C": {"r²SCAN": -6.8, "PBEsol": -8.4, "RPBE": -5.9, "spread": 2.5}, "400 °C": {"r²SCAN": 2.2, "PBEsol": 1.3, "RPBE": 2.8, "spread": 1.5}}, "host_settled_by_eV": {"r²SCAN": 0.41}, "in_r²SCAN": {"start's_distance_from_the_void_Å": 2.0, "at_the_start": {"neighbours": {"Al": {"count": 5, "shortest_Å": 2.49, "mean_Å": 2.73}, "Ti": {"count": 4, "shortest_Å": 2.79, "mean_Å": 2.97}}, "charge_e": null, "moment_μB": 0.0}, "host_atoms_displaced_over_1_Å_at_the_start": {"Al": 2, "C": 1}, "rise_in_the_cell's_pressure_on_insertion_GPa": 1.34, "estimated_change_at_a_relaxed_volume_eV": {"solution_energy": 0.01, "barrier": -0.05}, "at_the_top": {"neighbours": {"Al": {"count": 3, "shortest_Å": 2.35, "mean_Å": 2.57}, "C": {"count": 1, "shortest_Å": 2.49, "mean_Å": 2.49}, "Ti": {"count": 4, "shortest_Å": 2.63, "mean_Å": 2.92}}, "charge_e": null, "moment_μB": 0.0}, "moving_most_across_the_top": "the guest", "at_the_end": {"neighbours": {"Al": {"count": 3, "shortest_Å": 2.46, "mean_Å": 2.59}, "C": {"count": 1, "shortest_Å": 2.49, "mean_Å": 2.49}, "Ti": {"count": 6, "shortest_Å": 2.65, "mean_Å": 2.94}}, "charge_e": null, "moment_μB": 0.0}, "jump_Å": 2.2, "neighbours_left_behind": 5, "other_atoms_that_moved_over_1_Å": ["Al 2.8"], "band": [[0.0, 0.0], [0.9, 0.5], [1.6, 1.0], [0.9, 1.46], [1.8, 1.07], [2.3, 0.47], [2.2, 0.08]], "other_bands'_tops_eV": ["1.54", "1.65 (unfinished)", "1.78 (unfinished)", "1.91 (unfinished)", "2.17 (unfinished)", "2.40 (unfinished)"], "moved_with_spin": false, "rise_in_the_cell's_pressure_from_start_to_top_GPa": 0.86}, "notes_on_the_results": {"doubts": ["The host settled by 0.4 eV around this guest, so its cell is no longer quite the one that other guests met."]}}, {"cell": 1, "took_the_site_of_a_host_atom": "Al", "solution_energy_eV": {"PBEsol": 0.73, "RPBE": 1.28}, "barrier_eV": {"r²SCAN": 0.48, "PBEsol": 0.49, "RPBE": 0.44}, "top_over_the_element_eV": {"PBEsol": 1.22, "RPBE": 1.72}, "end_over_start_eV": {"r²SCAN": -0.24, "PBEsol": -0.25, "RPBE": -0.21}, "log10_of_the_hop's_rate_per_s": {"100 °C": {"r²SCAN": 6.5, "PBEsol": 6.3, "RPBE": 7.0, "spread": 0.7}, "400 °C": {"r²SCAN": 9.6, "PBEsol": 9.5, "RPBE": 9.9, "spread": 0.4}}, "host_settled_in_another_run_by_eV": {"r²SCAN": 0.21}, "in_r²SCAN": {"start's_distance_from_the_void_Å": 2.5, "at_the_start": {"neighbours": {"Al": {"count": 7, "shortest_Å": 2.45, "mean_Å": 2.75}, "C": {"count": 1, "shortest_Å": 2.27, "mean_Å": 2.27}, "Ti": {"count": 3, "shortest_Å": 2.8, "mean_Å": 2.85}}, "charge_e": null, "moment_μB": 0.0}, "host_atoms_displaced_over_1_Å_at_the_start": {"Al": 2, "C": 4, "Ti": 1}, "rise_in_the_cell's_pressure_on_insertion_GPa": 1.19, "estimated_change_at_a_relaxed_volume_eV": {"solution_energy": -0.04, "barrier": -0.02}, "at_the_top": {"neighbours": {"Al": {"count": 6, "shortest_Å": 2.47, "mean_Å": 2.62}, "C": {"count": 1, "shortest_Å": 2.29, "mean_Å": 2.29}, "Ti": {"count": 3, "shortest_Å": 2.93, "mean_Å": 2.99}}, "charge_e": null, "moment_μB": 0.0}, "moving_most_across_the_top": "Al, 2.6 Å from the guest", "at_the_end": {"neighbours": {"Al": {"count": 5, "shortest_Å": 2.48, "mean_Å": 2.61}, "C": {"count": 1, "shortest_Å": 2.41, "mean_Å": 2.41}, "Ti": {"count": 4, "shortest_Å": 2.67, "mean_Å": 3.09}}, "charge_e": null, "moment_μB": 0.0}, "jump_Å": 2.16, "neighbours_left_behind": 6, "other_atoms_that_moved_over_1_Å": ["Al 2.5", "Al 1.3", "Al 1.1"], "band": [[0.0, 0.0], [0.1, 0.0], [0.2, 0.15], [0.3, 0.47], [0.5, 0.36], [0.6, 0.16], [0.7, 0.14], [1.4, 0.11], [1.9, -0.04], [2.1, -0.21], [2.2, -0.32]], "other_bands'_tops_eV": ["0.81", "1.00", "1.00", "1.91 (unfinished)", "2.20 (unfinished)"], "moved_with_spin": false, "rise_in_the_cell's_pressure_from_start_to_top_GPa": 0.3}}, {"cell": 2, "solution_energy_eV": {"r²SCAN": 0.21, "PBEsol": -0.06, "RPBE": 0.31}, "barrier_eV": {"r²SCAN": 0.69, "PBEsol": 0.76, "RPBE": 0.64}, "top_over_the_element_eV": {"r²SCAN": 0.9, "PBEsol": 0.7, "RPBE": 0.95}, "end_over_start_eV": {"r²SCAN": 0.25, "PBEsol": 0.38, "RPBE": 0.28}, "log10_of_the_hop's_rate_per_s": {"100 °C": {"r²SCAN": 3.5, "PBEsol": 2.6, "RPBE": 4.3, "spread": 1.7}, "400 °C": {"r²SCAN": 7.9, "PBEsol": 7.5, "RPBE": 8.4, "spread": 0.9}}, "in_r²SCAN": {"start's_distance_from_the_void_Å": 0.4, "at_the_start": {"neighbours": {"Al": {"count": 6, "shortest_Å": 2.48, "mean_Å": 2.66}, "Ti": {"count": 3, "shortest_Å": 2.72, "mean_Å": 2.81}}, "charge_e": null, "moment_μB": 0.0}, "host_atoms_displaced_over_1_Å_at_the_start": {}, "rise_in_the_cell's_pressure_on_insertion_GPa": 0.91, "estimated_change_at_a_relaxed_volume_eV": {"solution_energy": -0.03, "barrier": -0.01}, "at_the_top": {"neighbours": {"Al": {"count": 6, "shortest_Å": 2.42, "mean_Å": 2.68}, "Ti": {"count": 2, "shortest_Å": 2.54, "mean_Å": 2.96}}, "charge_e": null, "moment_μB": 0.0}, "moving_most_across_the_top": "the guest", "at_the_end": {"neighbours": {"Al": {"count": 6, "shortest_Å": 2.44, "mean_Å": 2.59}, "Ti": {"count": 3, "shortest_Å": 2.72, "mean_Å": 2.96}}, "charge_e": null, "moment_μB": 0.0}, "jump_Å": 1.89, "neighbours_left_behind": 4, "other_atoms_that_moved_over_1_Å": [], "band": [[0.0, 0.0], [0.2, 0.13], [0.5, 0.42], [0.9, 0.6], [1.3, 0.48], [1.7, 0.25], [1.9, 0.19]], "other_bands'_tops_eV": ["0.60", "1.10", "1.42", "1.06 (unfinished)", "1.85 (unfinished)"], "moved_with_spin": false, "rise_in_the_cell's_pressure_from_start_to_top_GPa": 0.17}}, {"cell": 2, "took_the_site_of_a_host_atom": "Al", "solution_energy_eV": {"r²SCAN": 1.02, "PBEsol": 0.9, "RPBE": 0.98}, "barrier_eV": {"r²SCAN": 0.94, "PBEsol": 0.84, "RPBE": 0.91}, "top_over_the_element_eV": {"r²SCAN": 1.95, "PBEsol": 1.74}, "end_over_start_eV": {"r²SCAN": -0.28, "PBEsol": -0.22, "RPBE": -0.24}, "log10_of_the_hop's_rate_per_s": {"100 °C": {"r²SCAN": 0.2, "PBEsol": 1.6, "RPBE": 0.6, "spread": 1.4}, "400 °C": {"r²SCAN": 6.1, "PBEsol": 6.9, "RPBE": 6.3, "spread": 0.8}}, "in_r²SCAN": {"start's_distance_from_the_void_Å": 2.6, "at_the_start": {"neighbours": {"Al": {"count": 6, "shortest_Å": 2.51, "mean_Å": 2.66}, "Ti": {"count": 4, "shortest_Å": 2.83, "mean_Å": 3.01}}, "charge_e": null, "moment_μB": 0.0}, "host_atoms_displaced_over_1_Å_at_the_start": {"Al": 2}, "rise_in_the_cell's_pressure_on_insertion_GPa": 1.6, "estimated_change_at_a_relaxed_volume_eV": {"solution_energy": -0.09, "barrier": -0.03}, "at_the_top": {"neighbours": {"Al": {"count": 7, "shortest_Å": 2.38, "mean_Å": 2.58}, "Ti": {"count": 1, "shortest_Å": 3.26, "mean_Å": 3.26}}, "charge_e": null, "moment_μB": 0.0}, "moving_most_across_the_top": "the guest", "at_the_end": {"neighbours": {"Al": {"count": 9, "shortest_Å": 2.76, "mean_Å": 2.97}, "Ti": {"count": 3, "shortest_Å": 2.97, "mean_Å": 3.15}}, "charge_e": null, "moment_μB": 0.0}, "jump_Å": 4.15, "neighbours_left_behind": 7, "other_atoms_that_moved_over_1_Å": ["Al 2.8", "Al 1.8", "Al 1.4", "Al 1.3"], "band": [[0.0, 0.0], [0.3, 0.37], [0.6, 0.66], [1.1, 0.59], [1.4, 0.44], [1.1, 0.73], [1.7, 1.01], [2.4, 0.72], [2.9, 0.27], [3.5, -0.14], [4.2, -0.34]], "other_bands'_tops_eV": ["1.01", "1.01", "1.01", "1.01", "1.98 (unfinished)"], "moved_with_spin": false, "rise_in_the_cell's_pressure_from_start_to_top_GPa": 0.28}}, {"cell": 3, "solution_energy_eV": {"r²SCAN": 0.51, "PBEsol": 0.26, "RPBE": 0.47}, "barrier_eV": {"r²SCAN": 0.94, "PBEsol": 0.96, "RPBE": 0.83}, "top_over_the_element_eV": {"r²SCAN": 1.45, "PBEsol": 1.21, "RPBE": 1.31}, "end_over_start_eV": {"r²SCAN": 0.63, "PBEsol": 0.69, "RPBE": 0.58}, "log10_of_the_hop's_rate_per_s": {"100 °C": {"r²SCAN": 0.2, "PBEsol": 0.0, "RPBE": 1.6, "spread": 1.6}, "400 °C": {"r²SCAN": 6.1, "PBEsol": 6.0, "RPBE": 6.9, "spread": 0.9}}, "in_r²SCAN": {"start's_distance_from_the_void_Å": 1.7, "at_the_start": {"neighbours": {"Al": {"count": 6, "shortest_Å": 2.47, "mean_Å": 2.61}, "C": {"count": 1, "shortest_Å": 2.26, "mean_Å": 2.26}, "Ti": {"count": 1, "shortest_Å": 2.88, "mean_Å": 2.88}}, "charge_e": null, "moment_μB": 0.0, "atoms_near": "C -0.27 1.99 1.03; Al 0.38 -2.44 0.16; Al 2.25 1.06 0.56; Al -1.79 0.41 -1.80; Al -0.64 -0.68 2.43; Al 1.99 -0.74 -1.57; Al -2.45 -1.32 0.36; Ti -2.21 1.39 1.22; C 0.94 2.68 1.10; C 1.02 0.45 -2.87; C -3.28 0.30 -0.49; C 1.42 -2.84 -1.52"}, "host_atoms_displaced_over_1_Å_at_the_start": {}, "rise_in_the_cell's_pressure_on_insertion_GPa": 1.18, "estimated_change_at_a_relaxed_volume_eV": {"solution_energy": -0.04, "barrier": -0.07}, "at_the_top": {"neighbours": {"Al": {"count": 7, "shortest_Å": 2.35, "mean_Å": 2.66}}, "charge_e": null, "moment_μB": 0.0, "atoms_near": "Al -0.43 -1.85 -1.39; Al 1.45 1.94 -0.07; Al -1.62 -0.06 1.83; Al 1.23 0.21 -2.29; Al 0.22 -2.33 1.40; C -1.07 2.66 0.32; Al 0.82 0.82 2.76; Al 3.02 -0.35 0.33; C 2.55 1.16 1.60; Al -3.15 -0.77 -0.38; C 0.09 3.42 0.40; Al -2.38 1.05 -2.42; Ti -2.96 1.98 0.50"}, "moving_most_across_the_top": "the guest", "at_the_end": {"neighbours": {"Al": {"count": 7, "shortest_Å": 2.4, "mean_Å": 2.61}, "Ti": {"count": 1, "shortest_Å": 3.2, "mean_Å": 3.2}}, "charge_e": null, "moment_μB": 0.0}, "jump_Å": 2.17, "neighbours_left_behind": 4, "other_atoms_that_moved_over_1_Å": [], "band": [[0.0, 0.0], [0.1, 0.1], [0.1, 0.27], [0.2, 0.28], [0.3, 0.34], [0.8, 0.7], [1.3, 0.97], [1.9, 0.73], [2.2, 0.68]], "other_bands'_tops_eV": ["1.16", "1.43", "1.48 (unfinished)", "1.48 (unfinished)"], "moved_with_spin": false, "rise_in_the_cell's_pressure_from_start_to_top_GPa": 0.75}}, {"cell": 3, "took_the_site_of_a_host_atom": "Al", "barrier_eV": {"PBEsol": 0.48, "RPBE": 0.41}, "end_over_start_eV": {"PBEsol": 0.06, "RPBE": 0.06}, "log10_of_the_hop's_rate_per_s": {"100 °C": {"r²SCAN": 7.1, "PBEsol": 6.4, "RPBE": 7.4, "spread": 1.0}, "400 °C": {"r²SCAN": 9.9, "PBEsol": 9.5, "RPBE": 10.1, "spread": 0.6}}, "in_r²SCAN": {"start's_distance_from_the_void_Å": 1.7, "at_the_start": {"neighbours": {"Al": {"count": 5, "shortest_Å": 2.46, "mean_Å": 2.62}, "C": {"count": 1, "shortest_Å": 2.4, "mean_Å": 2.4}, "Ti": {"count": 6, "shortest_Å": 2.87, "mean_Å": 3.03}}, "charge_e": null, "moment_μB": 0.0}, "host_atoms_displaced_over_1_Å_at_the_start": {"Al": 1, "Ti": 1}, "rise_in_the_cell's_pressure_on_insertion_GPa": 1.55, "estimated_change_at_a_relaxed_volume_eV": {"solution_energy": -0.07, "barrier": -0.09}, "at_the_top": {"neighbours": {"Al": {"count": 4, "shortest_Å": 2.34, "mean_Å": 2.47}, "Ti": {"count": 5, "shortest_Å": 2.64, "mean_Å": 2.94}}, "charge_e": null, "moment_μB": 0.0}, "moving_most_across_the_top": "the guest", "at_the_end": {"neighbours": {"Al": {"count": 6, "shortest_Å": 2.64, "mean_Å": 2.87}, "Ti": {"count": 5, "shortest_Å": 2.87, "mean_Å": 2.91}}, "charge_e": null, "moment_μB": 0.0}, "jump_Å": 2.43, "neighbours_left_behind": 5, "other_atoms_that_moved_over_1_Å": ["Al 2.7", "Al 1.9", "Ti 1.1"], "band": [[0.0, 0.0], [0.2, 0.09], [0.5, 0.42], [0.8, 0.52], [1.2, 0.46], [1.5, 0.34], [1.7, 0.36], [2.0, 0.43], [2.3, 0.36], [2.4, 0.29], [2.4, 0.23]], "other_bands'_tops_eV": ["0.52", "0.87", "0.88 (unfinished)", "1.66 (unfinished)"], "moved_with_spin": false, "rise_in_the_cell's_pressure_from_start_to_top_GPa": 0.79}}], "run_times": ["a search for paths on the learned potential PET-MAD-S 1.6 (111 atoms): 4,190 s on 16 vCPUs (AMD EPYC).", "r²SCAN relaxations and elastic bands in our DFT code, for a guest in a void, 18 runs (111 atoms): 27 to 103 s each on one H200.", "searches for saddles and their ends with a learned potential, and not DFT, 10 runs (111 atoms): 66 to 165 s each on one shared H100.", "a search for paths on the learned potential PET-MAD-S 1.6, 2 runs (111 atoms): 1,092 to 1,615 s each on 4 vCPUs (AMD EPYC).", "searches for lower electronic states, and single points in r²SCAN, PBEsol and RPBE, in our DFT code, 9 runs (110 to 111 atoms): 23 to 84 s each on one H200.", "searches for lower electronic states, and single points in r²SCAN, PBEsol and RPBE, in our DFT code (111 atoms): 1,442 s on 16 vCPUs (AMD EPYC).", "r²SCAN relaxation of an element's crystal in our DFT code (1 atoms): 8 s on 8 vCPUs (AMD EPYC).", "PBEsol relaxation of an element's crystal in our DFT code (1 atoms): 6 s on 8 vCPUs (AMD EPYC).", "RPBE relaxation of an element's crystal in our DFT code (1 atoms): 7 s on 8 vCPUs (AMD EPYC)."]}